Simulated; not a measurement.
{"formula": "Ba2MgPt", "space_group": "P3m1", "property": "electric field gradients and quadrupole couplings", "method": {"name": "r²SCAN+rVV10", "program": "dft", "known_error": "In our tests on 74 crystals, 83 quadrupole couplings of various elements lay typically 10% from the measured ones, and within 25% four times in five, though small ones can be far off."}, "notes": ["Spin–orbit coupling is left out, which can move the gradients at and beside Pt. In our tests it moved some heavy elements' by next to nothing, and Bi's in Bi₂Se₃ by over half."], "caution": "The crystal's structure or ground state is in some doubt; see the notes after the results.", "structure": {"cell": {"a": 4.557, "c": 9.031}, "sites": [["Ba", "1a", 0, 0, 0], ["Ba", "1b", "1/3", "2/3", 0.4516], ["Mg", "1c", "2/3", "1/3", 0.7184], ["Pt", "1a", 0, 0, 0.6562]], "relaxed_in": "r²SCAN+rVV10", "starting_structure": "a calculated one from the Alexandria database"}, "values": {"sites": null}, "ground_state": {"method": "r²SCAN+rVV10", "program": "dft", "energy_above_hull_meV_per_atom": 108, "magnetic_order": "none"}, "notes_on_the_results": {"notes": ["The gradients are for atoms at rest. Vzz is the tensor's principal value of largest size, in 10²¹ V/m², and η its asymmetry. A site's number counts its element's sites in the structure's order.", "At Pt, Vzz = +19.0 along c and η = 0.", "Nothing at Pt counts as a value. Its gradient is unsure, since it's what is left of large parts that cancel, on which our codes have disagreed.", "Vzz at other sites: Ba1 −5.53, Ba2 −2.20, Mg +1.66.", "The remaining notes are on the crystal's structure and ground state.", "The ground state's bands, in r²SCAN+rVV10, touch or overlap only slightly, and that functional can close a real gap.", "Spin–orbit coupling takes the ground state's density of states at the Fermi level from 0.12 to 0.16 per eV per atom."]}, "run_times": {"this_property": ["r²SCAN+rVV10 single point with electric field gradients (4 atoms, 256 k-points, 800 eV cutoff): 51 s on 4 vCPUs (Intel Xeon)."]}}